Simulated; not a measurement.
{"formula": "Ti6Nb2Bi", "space_group": "P2_1/m", "property": "altermagnetism and spin splitting", "method": {"name": "r²SCAN", "program": "dft", "known_error": "Its classing of a given order agreed with a second analysis for all 137 antiferromagnets in our tests, so it is as sure as the calculated order and structure."}, "notes": ["In the calculated order, spins are opposed in all of the Ti1–Ti1 pairs at 2.73 Å and in none of the Ti4–Ti5 pairs at 2.74 Å. An element's sites are numbered as they come in the structure. The real crystal's pattern can be another.", "The values leave out spin–orbit coupling.", "The remaining notes are on the crystal's structure and ground state.", "r²SCAN can give a metal moments that are too large, or that the real one lacks, and can choose the wrong order."], "values": {"is_altermagnet": false, "largest_spin_moment_within_a_sphere_μB": 0.95}, "structure": {"cell": {"a": 7.249, "b": 4.629, "c": 10.066, "beta": 102.39}, "sites": [["Ti", "2e", 0.002, 0.25, 0.0725], ["Ti", "2e", 0.0133, 0.25, 0.4262], ["Ti", "2e", 0.3295, 0.25, 0.9818], ["Ti", "2e", 0.3447, 0.25, 0.6243], ["Ti", "2e", 0.6765, 0.25, 0.5349], ["Ti", "2e", 0.9877, 0.25, 0.7563], ["Nb", "2e", 0.3177, 0.25, 0.3019], ["Nb", "2e", 0.664, 0.25, 0.8578], ["Bi", "2e", 0.6746, 0.25, 0.1973]], "relaxed_in": "r²SCAN", "starting_structure": "a calculated one from the Alexandria database"}, "ground_state": {"method": "r²SCAN", "program": "dft", "energy_above_hull_meV_per_atom": 43, "magnetic_order": "antiferromagnetic"}, "notes_on_the_results": {"notes": ["It isn't an altermagnet, since a translation takes one spin's atoms to the other's, which makes the two spins' bands the same at every k-point. None of the orders that were searched is one."]}}